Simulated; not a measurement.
{"formula": "VMn2Rh3", "space_group": "Pmmm", "property": "electric field gradients and quadrupole couplings", "method": {"name": "r²SCAN", "program": "dft", "known_error": "In our tests on 74 crystals, none a known magnet or with a U, 83 quadrupole couplings lay typically 10% from the measured ones, but small ones can be far off, and in four salts with nearly degenerate d orbitals Fe's Mössbauer splittings were mostly 1.6 to 3 times too large."}, "notes": ["The gradients are for atoms at rest. Vzz is the tensor's principal value of largest size. A coupling is the size of eQVzz/h, for the isotope's tabulated quadrupole moment Q (Stone, IAEA, INDC(NDS)-0833, 2021). A site's number counts its element's sites in the structure's order.", "The gradients are those of the magnetic state, whose order, uneven filling of the orbitals or slight distortion can give a site a gradient or an asymmetry that the structure's symmetry forbids. Where it makes a site's atoms differ, the largest is given. An NQR line leaves out the hyperfine field of that order, which would split it.", "The remaining notes are on the crystal's structure and ground state.", "r²SCAN can give a metal moments that are too large, or that the real one lacks, and can choose the wrong order.", "r²SCAN's large moments on Mn made several metals' volumes over 5% too large in our tests."], "caution": "Some of these results are doubtful; see the notes after them.", "values": {"sites": {"V": {"Vzz_1e21_V_per_m2": -1.28, "asymmetry": 0.98, "isotope": "51V", "quadrupole_coupling_size_MHz": 1.61, "highest_NQR_line_MHz": 0.309}, "Mn": {"Vzz_1e21_V_per_m2": -0.94, "asymmetry": 0.58, "isotope": "55Mn", "quadrupole_coupling_size_MHz": 7.52, "highest_NQR_line_MHz": 2.13}, "Rh1": {"Vzz_1e21_V_per_m2": 3.32, "asymmetry": 0.75}, "Rh2": {"Vzz_1e21_V_per_m2": 4.49, "asymmetry": 0.19}}}, "structure": {"cell": {"a": 2.802, "b": 3.467, "c": 8.465}, "sites": [["V", "1a", 0, 0, 0], ["Mn", "2q", 0, 0, 0.3378], ["Rh", "1h", 0.5, 0.5, 0.5], ["Rh", "2t", 0.5, 0.5, 0.1623]], "relaxed_in": "r²SCAN", "starting_structure": "a calculated one from the Alexandria database"}, "ground_state": {"method": "r²SCAN", "program": "dft", "energy_above_hull_meV_per_atom": 22, "magnetic_order": "ferrimagnetic"}, "notes_on_the_results": {"notes": ["By Löwdin's projections, V's d orbitals hold 3.78 electrons, and dxy + dx²−y² − (dxz + dyz)/2 − dz² is −0.12, with z along the axis of Vzz. These counts move charge from anions to cations, so they compare only between sites with like neighbours, and to about 0.03 electron. A positive imbalance makes Vzz more positive, but uneven p orbitals, which aren't counted, often outweigh it.", "At Mn, Rh1 and Rh2, a coarser mesh of k-points may change the gradient by up to a quarter, or by 0.04 × 10²¹ V/m² where it is small.", "Where the asymmetry is near 1, Vzz's sign and axis say little.", "The remaining notes are on the crystal's structure and ground state.", "The crystal's relaxation began in space group P4/mmm with 6 atoms in the primitive cell, and didn't keep that symmetry."]}, "run_times": {"this_property": ["r²SCAN single point with electric field gradients, 2 runs (12 atoms, spin-polarised): 57 s (560 k-points) and 96 s (1,080 k-points) on 16 vCPUs (AMD EPYC).", "r²SCAN single point (12 atoms, 560 k-points, spin-polarised): 66 s on 16 vCPUs (AMD EPYC).", "Together these used 58 vCPU-minutes."]}}